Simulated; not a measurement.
{"formula": "SrLaMgTaO6", "space_group": "Pc", "property": "phonon spectrum", "method": {"name": "harmonic phonons by finite displacements in r²SCAN", "program": "The DFT code for the forces and phonopy 4.13 for the interpolation, with our own scripts for the force constants and sums", "known_error": "In our tests of r²SCAN on insulators without moments, the highest optical frequency at Γ, without any longitudinal shift, was typically 1.3% from the measured one (91 crystals) and the entropy at 298 K 1.2% (62), with nine in ten within about 6 and 4%, but one soft polar mode was 30% too low."}, "notes": ["The force constants are from frozen waves at 8 distinct wavevectors, on a superlattice that is at least 11 Å across.", "The LO–TO splitting is from Born charges and ε∞ found by perturbation theory with r²SCAN.", "The optical frequencies at Γ are without the shift of the longitudinal modes.", "The sums over the modes are given whether or not the crystal survives to each temperature, and leave out anharmonicity and thermal expansion.", "An instability between the calculated wavevectors could be missed, as could a weak one to a uniform strain.", "The Debye temperature is that of a Debye spectrum with the same mean frequency, and can lie far from the usual one, which rests on the sound waves.", "The dispersion's lines are in the reciprocal axes of the conventional cell, and run from Γ up to the wave that doubles the primitive cell. A point with * is interpolated, which is least sure for the lowest branches, and can make a real mode imaginary. At ζ = 0 the longitudinal modes have their shift for that direction.", "Wavevectors q are in the reciprocal axes of the conventional cell.", "The values leave out spin–orbit coupling.", "The remaining notes are on the crystal's structure and ground state.", "In a wide-gap oxide of Ti, V, Nb, Ta, Mo or W, the gap in r²SCAN is typically 0 to 15% below the measured edge of absorption, by our tests."], "structure": {"cell": {"a": 5.629, "b": 5.666, "c": 9.751, "beta": 125.24}, "sites": [["Sr", "2a", 0, 0.2248, 0], ["La", "2a", 0.4856, 0.2854, 0.4982], ["Mg", "2a", 0.2448, 0.248, 0.7501], ["Ta", "2a", 0.7448, 0.247, 0.2497], ["O", "2a", 0.0004, 0.4804, 0.7882], ["O", "2a", 0.068, 0.0427, 0.2914], ["O", "2a", 0.4407, 0.4652, 0.2169], ["O", "2a", 0.5013, 0.0345, 0.7092], ["O", "2a", 0.5651, 0.2691, 0.0067], ["O", "2a", 0.9074, 0.2355, 0.4943]], "relaxed_in": "r²SCAN", "starting_structure": "a calculated one from the Materials Project"}, "values": {"has_imaginary_modes": false, "highest_frequency_cm-1": 784, "optical_frequencies_at_gamma_cm-1": [80, 83, 96, 97, 117, 119, 129, 132, 134, 143, 143, 144, 149, 160, 161, 164, 176, 178, 244, 247, 249, 253, 260, 265, 267, 276, 294, 304, 305, 310, 317, 319, 344, 351, 352, 356, 363, 383, 406, 410, 426, 434, 440, 466, 491, 556, 557, 564, 566, 567, 577, 584, 588, 592, 688, 769, 783], "highest_longitudinal_frequency_at_gamma_cm-1": 784, "frequencies_at_zone_boundary_cm-1": {"q = (0, 0, 1/2)": [64, 64, 67, 67, 103, 103, 110, 110, 115, 115, 123, 123, 138, 138, 156, 156, 166, 166, 179, 179, 195, 195, 254, 254, 268, 268, 271, 271, 288, 288, 313, 313, 325, 325, 334, 334, 352, 352, 355, 355, 415, 415, 427, 427, 456, 456, 481, 481, 562, 562, 563, 563, 574, 574, 590, 590, 691, 691, 779, 779], "q = (1/2, 0, 0)": [66, 72, 76, 85, 90, 97, 98, 108, 112, 119, 119, 133, 146, 150, 160, 167, 170, 176, 177, 183, 189, 217, 223, 228, 244, 260, 260, 289, 294, 306, 320, 322, 327, 334, 345, 348, 352, 355, 359, 364, 393, 393, 410, 422, 457, 465, 510, 511, 514, 519, 529, 530, 599, 606, 608, 614, 695, 701, 780, 780], "q = (1/2, 1/2, 1/2)": [67, 67, 81, 81, 88, 88, 104, 104, 113, 113, 136, 136, 146, 146, 151, 151, 158, 158, 201, 201, 242, 242, 253, 253, 258, 258, 278, 278, 294, 294, 303, 303, 322, 322, 341, 341, 361, 361, 387, 387, 396, 396, 404, 404, 466, 466, 491, 491, 556, 556, 569, 569, 580, 580, 596, 596, 687, 687, 769, 769], "q = (0, 1/2, 1/2)": [69, 69, 77, 77, 89, 89, 100, 100, 115, 115, 136, 136, 153, 153, 169, 169, 176, 176, 189, 189, 208, 208, 251, 251, 257, 257, 275, 275, 304, 304, 324, 324, 337, 337, 343, 343, 346, 346, 361, 361, 403, 403, 417, 417, 444, 444, 500, 500, 517, 517, 529, 529, 606, 606, 614, 614, 697, 697, 778, 778], "q = (1/2, 0, 1/2)": [70, 70, 78, 78, 97, 97, 106, 106, 115, 115, 133, 133, 146, 146, 157, 157, 171, 171, 177, 177, 202, 202, 235, 235, 259, 259, 275, 275, 287, 287, 316, 316, 329, 329, 348, 348, 358, 358, 372, 372, 393, 393, 406, 406, 471, 471, 496, 496, 517, 517, 570, 570, 586, 586, 603, 603, 696, 696, 777, 777], "q = (0, 1/2, 0)": [75, 75, 78, 79, 97, 97, 99, 107, 113, 118, 128, 134, 147, 149, 166, 171, 172, 175, 194, 196, 200, 205, 250, 256, 266, 267, 282, 288, 301, 301, 311, 318, 320, 327, 340, 344, 347, 359, 366, 370, 395, 399, 415, 415, 448, 465, 481, 492, 527, 529, 557, 561, 578, 587, 611, 616, 691, 697, 773, 776], "q = (1/2, 1/2, 0)": [77, 78, 82, 88, 91, 93, 97, 103, 104, 108, 124, 134, 153, 156, 161, 163, 169, 177, 198, 202, 212, 219, 243, 247, 265, 270, 280, 282, 291, 301, 308, 312, 327, 330, 339, 358, 362, 372, 380, 381, 389, 392, 396, 398, 466, 466, 489, 491, 535, 539, 569, 575, 581, 584, 600, 603, 691, 693, 770, 771]}, "dispersion_cm-1": {"(ζ, 0, 0)": {"ζ = 0": [0, 0, 0, 80, 83, 97, 97, 117, 119, 132, 133, 134, 143, 144, 144, 153, 161, 164, 175, 176, 180, 247, 247, 251, 253, 264, 265, 273, 294, 294, 305, 305, 310, 319, 336, 350, 352, 353, 363, 383, 406, 409, 426, 433, 440, 466, 491, 495, 557, 558, 564, 566, 567, 577, 584, 592, 689, 699, 769, 784], "ζ = 1/4*": [56, 59, 75, 77, 94, 101, 104, 110, 119, 124, 126, 134, 143, 145, 152, 154, 162, 163, 176, 179, 183, 230, 239, 239, 256, 261, 270, 277, 289, 289, 313, 314, 319, 337, 345, 346, 351, 352, 363, 370, 397, 400, 416, 426, 455, 468, 492, 504, 527, 534, 545, 563, 589, 591, 594, 597, 695, 701, 773, 783], "ζ = 1/2": [66, 72, 76, 85, 90, 97, 98, 108, 112, 119, 119, 133, 146, 150, 160, 167, 170, 176, 177, 183, 189, 217, 223, 228, 244, 260, 260, 289, 294, 306, 320, 322, 327, 334, 345, 348, 352, 355, 359, 364, 393, 393, 410, 422, 457, 465, 510, 511, 514, 519, 529, 530, 599, 606, 608, 614, 695, 701, 780, 780]}, "(0, ζ, 0)": {"ζ = 0": [0, 0, 0, 80, 83, 96, 98, 117, 119, 129, 132, 140, 143, 144, 149, 157, 160, 161, 176, 176, 178, 244, 249, 251, 256, 260, 267, 276, 288, 297, 304, 310, 314, 317, 339, 344, 351, 356, 363, 382, 405, 410, 424, 434, 440, 463, 475, 491, 556, 557, 564, 567, 576, 584, 588, 592, 688, 690, 769, 783], "ζ = 1/4*": [45, 52, 66, 84, 85, 97, 101, 116, 117, 121, 125, 136, 146, 149, 161, 162, 168, 173, 176, 181, 186, 228, 254, 256, 260, 262, 277, 282, 291, 295, 313, 315, 316, 327, 339, 342, 349, 353, 360, 387, 392, 403, 422, 431, 439, 465, 479, 491, 539, 544, 558, 560, 579, 586, 602, 608, 689, 694, 769, 782], "ζ = 1/2": [75, 75, 78, 79, 97, 97, 99, 107, 113, 118, 128, 134, 147, 149, 166, 171, 172, 175, 194, 196, 200, 205, 250, 256, 266, 267, 282, 288, 301, 301, 311, 318, 320, 327, 340, 344, 347, 359, 366, 370, 395, 399, 415, 415, 448, 465, 481, 492, 527, 529, 557, 561, 578, 587, 611, 616, 691, 697, 773, 776]}, "(0, 0, ζ)": {"ζ = 0": [0, 0, 0, 80, 83, 96, 97, 117, 119, 132, 134, 138, 143, 143, 144, 160, 161, 164, 169, 176, 180, 247, 247, 250, 253, 264, 265, 270, 292, 294, 305, 310, 317, 319, 338, 346, 352, 353, 362, 383, 406, 409, 426, 433, 440, 466, 478, 491, 557, 563, 564, 566, 568, 577, 587, 592, 689, 695, 769, 784], "ζ = 1/4*": [37, 38, 61, 77, 81, 100, 101, 113, 117, 127, 131, 132, 142, 143, 149, 159, 161, 169, 170, 180, 180, 224, 251, 254, 259, 265, 267, 274, 290, 290, 307, 312, 318, 326, 333, 344, 349, 353, 359, 370, 410, 414, 424, 436, 442, 464, 478, 487, 559, 563, 564, 565, 570, 576, 588, 592, 689, 694, 772, 783], "ζ = 1/2": [64, 64, 67, 67, 103, 103, 110, 110, 115, 115, 123, 123, 138, 138, 156, 156, 166, 166, 179, 179, 195, 195, 254, 254, 268, 268, 271, 271, 288, 288, 313, 313, 325, 325, 334, 334, 352, 352, 355, 355, 415, 415, 427, 427, 456, 456, 481, 481, 562, 562, 563, 563, 574, 574, 590, 590, 691, 691, 779, 779]}}, "density_of_states": {"bin_width_cm-1": 40, "percent_of_modes": [0, 5, 11, 9, 9, 3, 8, 8, 10, 6, 4, 3, 3, 5, 6, 2, 0, 3, 0, 3]}, "mean_frequency_cm-1": 325, "mean_frequency_by_element_cm-1": {"Sr": 139, "La": 124, "Mg": 336, "Ta": 183, "O": 412}, "debye_temperature_of_the_mean_frequency_K": 624, "widest_gap_cm-1": 71, "branch_groups": [{"branches": 56, "range_cm-1": [0, 616], "kinetic_energy_percent": {"O": 57, "La": 11, "Sr": 11, "Mg": 11, "Ta": 11}}, {"branches": 2, "range_cm-1": [687, 703], "kinetic_energy_percent": {"O": 95}}, {"branches": 2, "range_cm-1": [769, 784], "kinetic_energy_percent": {"O": 99}}], "zero_point_energy_meV_per_atom": 60.5, "vibrational_free_energy_meV_per_atom": {"50 K": 60, "100 K": 58, "200 K": 48, "298 K": 29, "600 K": -64, "1000 K": -245}, "vibrational_entropy_J_per_K_mol_atoms": {"50 K": 1.6, "100 K": 5.8, "200 K": 14.4, "298 K": 21.7, "600 K": 37.0, "1000 K": 49.2}, "isochoric_heat_capacity_J_per_K_mol_atoms": {"50 K": 3.6, "100 K": 8.9, "200 K": 16.2, "298 K": 19.8, "600 K": 23.4, "1000 K": 24.3}, "isochoric_specific_heat_at_298_K_J_per_g_K": 0.375, "mean_on_site_force_constant_N_per_m": {"Sr": 120, "La": 174, "Mg": 170, "Ta": 520, "O": 190}, "rms_displacement_along_one_axis_at_298_K_Å": {"Sr": 0.081, "La": 0.077, "Mg": 0.069, "Ta": 0.057, "O": 0.085}, "rms_displacement_along_one_axis_at_0_K_Å": {"Sr": 0.04, "La": 0.035, "Mg": 0.048, "Ta": 0.027, "O": 0.057}, "rms_displacement_by_axis_at_298_K_Å": {"Sr": {"a": 0.079, "b": 0.084, "c": 0.078}, "La": {"a": 0.076, "b": 0.08, "c": 0.075}, "Mg": {"a": 0.069, "b": 0.068, "c": 0.067}, "Ta": {"a": 0.057, "b": 0.057, "c": 0.056}, "O": {"a": 0.083, "b": 0.087, "c": 0.084}}}, "ground_state": {"method": "r²SCAN", "program": "dft", "energy_above_hull_meV_per_atom": 0, "magnetic_order": "none"}, "notes_on_the_results": {"notes": ["The zone's boundary is listed only where a wave doubles the cell. The softest mode there has 40% of its kinetic energy on La, 29% on Ta, 17% on Sr and 12% on O, and moves the atoms mostly along b. La moves furthest."]}, "run_times": {"this_property": ["r²SCAN single point, 61 runs (20 atoms, 32 k-points): 16 to 23 s each on 4 vCPUs (AMD EPYC), summing to 19 min.", "r²SCAN single point, 210 runs (40 atoms, 16 k-points): 9 to 24 s each on 16 vCPUs, summing to 52 min.", "r²SCAN DFPT permittivity and Born charges with their ground state (20 atoms, 36 k-points, further k-points of its own for the field's response): 15 s on 16 vCPUs (AMD EPYC).", "phonopy, phonon spectrum and thermal properties from given force constants (20 atoms): 5 s on 4 vCPUs (AMD EPYC).", "phonopy, phonon density of states from given force constants (20 atoms): 3 s on 4 vCPUs (AMD EPYC).", "phonopy, phonon dispersion from given force constants (20 atoms): 2 s on 4 vCPUs (AMD EPYC).", "Together these used 15 vCPU-hours."]}}